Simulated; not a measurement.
{"formula": "Ti2PtCu2AuZn2", "space_group": "P-4m2", "property": "electric field gradients and quadrupole couplings", "method": {"name": "r²SCAN", "program": "dft", "known_error": "These runs use's own PAW data, which differ from the ground state's."}, "notes": ["The gradients are for atoms at rest. Vzz is the tensor's principal value of largest size. A coupling is the size of eQVzz/h, for the isotope's tabulated quadrupole moment Q (Stone, IAEA, INDC(NDS)-0833, 2021). A site's number counts its element's sites in the structure's order.", "Spin–orbit coupling is left out, which can move the gradients at and beside Pt and Au. In our tests it moved some heavy elements' by next to nothing, and Bi's in Bi₂Se₃ by over half.", "We haven't compared a gradient at Pt with measurement, so the known error doesn't cover it."], "caution": "Some of these results are doubtful; see the notes after them.", "values": {"sites": {"Ti": {"Vzz_1e21_V_per_m2": -1.14, "asymmetry": 0.58, "isotope": "49Ti", "quadrupole_coupling_size_MHz": 6.82, "highest_NQR_line_MHz": 1.41}, "Pt": {"Vzz_1e21_V_per_m2": -0.28, "asymmetry": 0.0}, "Cu1": {"Vzz_1e21_V_per_m2": 0.66, "asymmetry": 0.0, "isotope": "63Cu", "quadrupole_coupling_size_MHz": 3.53, "highest_NQR_line_MHz": 1.77}, "Cu2": {"Vzz_1e21_V_per_m2": -0.12, "asymmetry": 0.0, "isotope": "63Cu", "quadrupole_coupling_size_MHz": 0.642, "highest_NQR_line_MHz": 0.321}, "Au": {"Vzz_1e21_V_per_m2": -0.71, "asymmetry": 0.0, "Vzz_axis": "along c", "isotope": "197Au", "quadrupole_coupling_size_MHz": 9.46, "highest_NQR_line_MHz": 4.73}, "Zn": {"Vzz_1e21_V_per_m2": -0.9, "asymmetry": 0.39, "isotope": "67Zn", "quadrupole_coupling_size_MHz": 2.66, "highest_NQR_line_MHz": 0.777}}}, "structure": {"cell": {"a": 4.31, "c": 6.21}, "sites": [["Ti", "2g", 0, 0.5, 0.2406], ["Pt", "1a", 0, 0, 0], ["Cu", "1b", 0.5, 0.5, 0], ["Cu", "1d", 0, 0, 0.5], ["Au", "1c", 0.5, 0.5, 0.5], ["Zn", "2g", 0, 0.5, 0.7514]], "relaxed_in": "r²SCAN", "starting_structure": "a calculated one from the Open Quantum Materials Database"}, "ground_state": {"method": "r²SCAN", "program": "dft", "energy_above_hull_meV_per_atom": 37, "magnetic_order": "none"}, "notes_on_the_results": {"notes": ["At Au, a coarser mesh of k-points changes the gradient by 5%.", "By Löwdin's projections in the DFT code, Au's d orbitals hold 9.59 electrons, and dxy + dx²−y² − (dxz + dyz)/2 − dz² is +0.01, with z along the axis of Vzz. These counts move charge from anions to cations, so they compare only between sites with like neighbours, and to about 0.03 electron. A positive imbalance makes Vzz more positive, but uneven p orbitals, which aren't counted, often outweigh it.", "The gradient at Pt is what is left of large parts that cancel.", "The gradient at Au is less sure than the known error says. Those of linear gold(I) were 11 to 38% too small, and those of square-planar gold(III) up to 1.9 mm/s off, most of all where the measured one is near zero.", "At Ti, Pt, Cu1, Cu2 and Zn, a coarser mesh of k-points may change the gradient by up to a quarter, or by 0.04 × 10²¹ V/m² where it is small."]}, "run_times": {"this_property": ["r²SCAN single point with electric field gradients (8 atoms, 3,528 k-points): 3.5 min on 4 vCPUs (Intel Xeon).", "r²SCAN single point with electric field gradients on a coarser k-mesh as a check (8 atoms, 1,620 k-points): 28 s on 4 vCPUs (Intel Xeon).", "r²SCAN single point (8 atoms, 768 k-points): 38 s on 4 vCPUs (AMD EPYC).", "Together these used 18 vCPU-minutes."]}}